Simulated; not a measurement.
{"formula": "Bi3MnSe6", "space_group": "P2_1/m", "property": "magnetic ground state among collinear orders", "method": {"name": "r²SCAN+rVV10", "program": "dft", "known_error": "On metals of V to Ni other than oxides and halides in our tests, it told rightly whether a magnet has a net moment or is an antiferromagnet in 82 of 96, made strong magnets' net moments 14% too large on average, and gave moments to 13 of 22 that have no magnetic order. Its competing phases and elements may have used any of our builds. Put on one zero, their energies agreed within 0.13 meV per atom in nine of ten, but about one magnetic run in fifty ended in another state."}, "notes": ["The moments are spins alone, and a site's is that within a sphere whose radius is about 0.4 of its atom's shortest bond.", "A label such as Se1 counts that element's sites, in the structure's order.", "The values with spin–orbit coupling rest on a further run, with no atom moved and the spins started along c. All the others leave it out.", "The polarisation is averaged over about 0.1 eV.", "Without a U, r²SCAN+rVV10 can turn an insulating sulfide or selenide with moments into a metal, as r²SCAN did GaV₄S₈ in our tests, though most such metals had no gap in HSE06 either.", "r²SCAN+rVV10 can give a metal moments that are too large, or that the real one lacks, and can choose the wrong order."], "caution": "Some of these results are doubtful; see the notes after them.", "structure": {"cell": {"a": 10.058, "b": 4.02, "c": 13.907, "beta": 103.89}, "sites": [["Bi", "2e", 0.1162, 0.25, 0.1287], ["Bi", "2e", 0.3475, 0.25, 0.8945], ["Bi", "2e", 0.6473, 0.25, 0.4515], ["Mn", "2e", 0.0485, 0.25, 0.6229], ["Se", "2e", 0.121, 0.25, 0.4646], ["Se", "2e", 0.4508, 0.25, 0.1035], ["Se", "2e", 0.5311, 0.25, 0.6366], ["Se", "2e", 0.7927, 0.25, 0.2976], ["Se", "2e", 0.8438, 0.25, 0.035], ["Se", "2e", 0.8886, 0.25, 0.7367]], "relaxed_in": "r²SCAN+rVV10", "starting_structure": "a calculated one from the Alexandria database"}, "values": {"magnetic_order": "ferromagnetic", "kind_of_order_is_decided_in_this_method": true, "net_moment_μB_per_formula_unit": 4.0, "magnetisation_T": 0.17, "site_moments_μB": {"Mn": 3.91, "Se1": -0.11, "Se3": -0.03, "Se4": -0.04, "Se6": -0.05}, "spin_polarisation_at_fermi_level_percent": 100, "whole_band_gap_of_the_insulating_spin_eV": 0.92, "with_spin_orbit": {"sizes_of_spin_moments_μB": {"Mn": 3.9}, "net_spin_moment_μB_per_formula_unit": 3.97}, "without_it_on_the_same_k_points": {"sizes_of_spin_moments_μB": {"Mn": 3.91}, "net_spin_moment_μB_per_formula_unit": 4.0}, "list_of_orders": [{"order": "parallel spins", "energy_meV_per_magnetic_atom": 0}, {"order": "spins opposed in none of the Mn–Mn pairs at 3.88 Å, none at 10.06 Å and all at 10.95 Å", "energy_meV_per_magnetic_atom": 7.9}, {"order": "spins opposed in none of the Mn–Mn pairs at 3.88 Å, half at 10.06 Å and none at 10.95 Å", "energy_meV_per_magnetic_atom": 8.1}, {"order": "spins opposed in none of the Mn–Mn pairs at 3.88 Å, all at 10.06 Å and all at 10.95 Å", "energy_meV_per_magnetic_atom": 12.4}, {"order": "spins opposed in all of the Mn–Mn pairs at 3.88 Å, all at 10.06 Å and all at 10.95 Å", "energy_meV_per_magnetic_atom": 16.8}]}, "ground_state": {"method": "r²SCAN+rVV10", "program": "dft", "energy_above_hull_meV_per_atom": 64}, "notes_on_the_results": {"notes": ["By their coarse meshes of k-points, the list's energies can be several meV off.", "This is the lowest state found from 11 collinear starts. The list's distances and energies, per Mn, are from rougher runs with fewer k-points, on the structure relaxed from parallel spins. With the two compared states relaxed and with the full k-points, the best other state (spins opposed in all of the pairs at 3.88 Å, all at 10.06 Å and all at 10.95 Å) lies 4.7 meV per Mn higher. The list leaves out further states, from +14.0 up.", "It is a half-metal, with its gap in the minority spin."]}}